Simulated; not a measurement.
{"formula": "ZnSe2O5", "space_group": "C2/c", "property": "band gap under pressure", "method": {"name": "r²SCAN, from cells of slightly less and more volume with the shape and atoms relaxed, at 0 K", "program": "dft", "known_error": "In our tests of r²SCAN on nine mostly stiff crystals without moments, the gap's dE/d ln V was on average 1.0 eV from the measured one and its dE/dP 7 meV per GPa, though a soft crystal's error per GPa can be many times that."}, "notes": ["The remaining notes are on the crystal's structure and ground state.", "The gap in r²SCAN is typically 20 to 30% too narrow, by our tests."], "structure": {"cell": {"a": 7.96, "b": 10.628, "c": 5.749, "beta": 118.08}, "sites": [["Zn", "4e", 0, 0.0795, 0.25], ["Se", "8f", 0.1524, 0.3566, 0.1242], ["O", "4e", 0, 0.4227, 0.25], ["O", "8f", 0.1481, 0.0663, 0.6627], ["O", "8f", 0.1908, 0.2091, 0.2336]], "relaxed_in": "r²SCAN", "starting_structure": "a guess, made by putting other elements into another crystal's structure, and relaxing or resizing it with learned potentials"}, "values": {"gap_slope_with_pressure_meV_per_GPa": 51.7, "gap_slope_with_log_volume_eV": -2.36, "least_direct_gap_slope_with_log_volume_eV": -1.02, "hydrostatic_bulk_modulus_GPa": 45.6}, "ground_state": {"method": "r²SCAN", "program": "dft", "energy_above_hull_meV_per_atom": 7, "band_gap_eV": 3.48, "magnetic_order": "none"}, "notes_on_the_results": {"notes": ["With 2% less and more volume (steps of 0.02 in ln V), and the shape and atoms relaxed, the pressure changes by +0.98 and −0.84 GPa, which is a bulk modulus of 45.6 GPa. Each 1% of volume changes a by 0.19%, b by 0.07% and c by 0.60%, and the angles too.", "The r²SCAN gap changes by +51 meV when squeezed and by −43 meV when stretched, so dE/d ln V is −2.36 eV and dE/dP is 51.7 meV per GPa.", "The least direct gap changes by +20 meV when squeezed and by −20 meV when stretched, so its dE/d ln V is −1.02 eV and its dE/dP is 22.3 meV per GPa.", "The remaining notes are on the crystal's structure and ground state.", "The crystal lies 7 meV per atom above another structure of this formula, one from the Materials Project in space group Pbcn."]}, "run_times": {"this_property": ["r²SCAN relaxation in a fixed cell, 9 runs (16 atoms, 180 k-points): from 10 s (2 steps) to 23 s (7 steps) on 16 vCPUs (AMD EPYC), summing to 2.3 min.", "r²SCAN single point with band energies (16 atoms, 48 k-points, bands at 63 k-points): 7 s on 16 vCPUs (AMD EPYC).", "r²SCAN single point with band energies, 2 runs (16 atoms, 45 k-points, bands at 47 k-points): 18 to 20 s each on 4 vCPUs (AMD EPYC).", "Together these used 41 vCPU-minutes."]}}